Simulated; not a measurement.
{"formula": "Sc2CuAu", "space_group": "Fm-3m", "property": "relaxed structure and formation energy", "method": {"name": "r²SCAN", "program": "our DFT code", "known_error": "On alloys and other crystals with few anions or none in our tests, it missed measured formation enthalpies by 0.05 eV per atom and volumes by 1.5% on average. Its competing phases and elements may have used one too. Put on one zero, their energies agreed within 0.13 meV per atom in nine of ten, but about one magnetic run in fifty ended in another state."}, "notes": ["A learned potential took the relaxation's first steps, and DFT finished it. No distortion of lower symmetry was looked for, except any that an order of spins or orbitals brings, so the crystal may be unstable against one.", "The values with spin–orbit coupling rest on a further run, with no atom moved. All the others leave it out. In our tests on six compounds, our DFT code and VASP differed by 0.01 eV per atom on average in the coupling's effect on the formation energy.", "The hull is built from a list of measured and predicted phases of these elements, in the same method. Most of those were relaxed by a learned potential and then loosely by DFT, which in a few left the potential's cell as it was.", "In our tests the cohesive energies of 22 transition metals missed by 0.4 eV per atom on average, and a compound carries its elements' errors in proportion.", "The states at the Fermi level are averaged over about 0.1 eV.", "The formation energy is relative to hcp Sc (ferromagnetic in r²SCAN, unlike the real metal; the moments lower that metal by about 40 meV per Sc atom), fcc Cu and fcc Au.", "Our list of phases has no other structure of this formula, so none was compared.", "The relaxed crystal is itself among the listed phases, one from the Materials Project."], "values": {"formation_energy_eV_per_atom": -0.569, "energy_above_hull_meV_per_atom": 7, "cohesive_energy_eV_per_atom": 4.41, "band_gap_eV": 0.0, "states_at_fermi_level_per_eV_per_atom": 0.58, "unenhanced_sommerfeld_coefficient_mJ_per_K2_per_mol_of_atoms": 1.36, "density_g_per_cm3": 7.97, "volume_Å3_per_atom": 18.24, "magnetic_order": "none", "formation_energy_with_spin_orbit_eV_per_atom": -0.595, "band_gap_with_spin_orbit_eV": 0.0, "states_at_fermi_level_with_spin_orbit_per_eV_per_atom": 0.56, "dimensions_of_bonding": 3, "is_polar": false, "nearest_neighbours_Å": {"Sc–Au": 2.87, "Sc–Cu": 2.87}, "neighbours": {"Sc": "4 Au at 2.87 Å, 4 Cu at 2.87 Å and 6 Sc at 3.32 Å", "Cu": "8 Sc at 2.87 Å and 6 Au at 3.32 Å", "Au": "8 Sc at 2.87 Å and 6 Cu at 3.32 Å"}, "lowest_mixture_of_other_formulas": [{"formula": "Sc2Au", "space_group": "Pnma", "share_of_atoms": 0.536, "formation_energy_eV_per_atom": -0.715, "structure_is_from": "the Materials Project"}, {"formula": "Sc2Cu7", "space_group": "C2/m", "share_of_atoms": 0.321, "formation_energy_eV_per_atom": -0.219, "structure_is_from": "our own calculations"}, {"formula": "ScAu", "space_group": "Cmcm", "share_of_atoms": 0.143, "formation_energy_eV_per_atom": -0.86, "structure_is_by_analogy": true}], "energy_above_that_mixture_meV_per_atom": 7}, "structure": {"cell": {"a": 6.633}, "sites": [["Sc", "8c", 0.25, 0.25, 0.25], ["Cu", "4a", 0, 0, 0], ["Au", "4b", 0.5, 0.5, 0.5]], "relaxed_in": "r²SCAN", "before_relaxation": {"source": "a calculated one from the Open Quantum Materials Database", "space_group": "Fm-3m", "cell": {"a": 6.669}, "sites": [["Sc", "8c", 0.25, 0.25, 0.25], ["Cu", "4a", 0, 0, 0], ["Au", "4b", 0.5, 0.5, 0.5]]}}, "notes_on_the_results": {"notes": ["The ScAu in the mixture lies 5 meV per atom below a measured form, which is in space group Pm-3m (COD 1510291).", "No lower state came from starting with parallel or opposed spins."]}, "run_times": {"relaxation_and_ground_state": ["The learned potential PET-MAD, first guess at the structure, which DFT may not use (4 atoms): 10 s on 4 vCPUs (Intel Xeon).", "Our DFT code, r²SCAN single point, 11 runs: from 5 s (4 atoms, 432 k-points, light settings) to 15 s (8 atoms, 256 k-points, spin-polarised, light settings) on 4 vCPUs, summing to 1.7 min.", "Our DFT code, r²SCAN relaxation, 2 runs (4 atoms, 5 steps): 11 s (8×8×8 k-mesh) and 20 s (14×14×14 k-mesh) on 4 vCPUs.", "Our DFT code, r²SCAN single point with band energies (4 atoms, 9×9×9 k-mesh, bands at 108 k-points): 11 s on 4 vCPUs (AMD EPYC).", "Our DFT code, r²SCAN single point with density of states (4 atoms, 12×12×12 k-mesh): 10 s on 4 vCPUs (AMD EPYC).", "Our DFT code, r²SCAN+SOC single point with density of states (4 atoms, 12×12×12 k-mesh): 9 s on 16 vCPUs (AMD EPYC).", "Together these used 13 vCPU-minutes."]}}